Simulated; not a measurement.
{"formula": "CePt2", "space_group": "Fd-3m", "property": "relaxed structure and ground state", "method": {"name": "vdW-DF3-opt2", "program": "VASP 6.6.1", "in_general": "The crystal is relaxed with density functional theory in VASP, a plane-wave PAW code, using vdW-DF3-opt2, a nonlocal van der Waals functional, with spin. DFT starts from a learned potential's guess (PET-MAD or PET-OMat) where that lies near the starting structure, and from the starting structure too where the guess goes far. A few collinear magnetic orders are tried wherever a moment survives, and the relaxation keeps the starting symmetry unless such an order lowers it. All this is at 0 K, for perfectly ordered crystals, without zero-point energy, spin–orbit coupling or a Hubbard U. VASP gives the energies, forces and stresses, and our own optimiser moves the atoms and the cell, with the stress corrected for the finite cutoff.", "caveats": ["A partly filled f shell can have several states, which VASP didn't search, so this one may not be the lowest. We haven't tested this functional against measurements on such crystals."]}, "notes": ["Ce's 4f electrons are in the valence. Functionals often place such levels poorly, and we haven't tested vdW-DF3-opt2 on them.", "A partly filled f shell can have several states, which VASP didn't search, so this one may not be the lowest. We haven't tested this functional against measurements on such crystals."], "caution": "Some of these results are doubtful; see the notes after them.", "values": {"volume_Å3_per_atom": 19.12, "density_g_per_cm3": 15.35, "formation_energy_eV_per_atom": -0.999, "band_gap_eV": 0.0, "magnetic_order": "antiferromagnetic", "net_spin_moment_μB_per_formula_unit": 0.0, "largest_atomic_spin_moment_μB": 0.68}, "structure": {"origin_choice": 2, "cell": {"a": 7.713}, "sites": [["Ce", "8a", 0.125, 0.125, 0.125], ["Pt", "16d", 0.5, 0.5, 0.5]], "relaxed_in": "vdW-DF3-opt2", "starting_structure": "a calculated one from the Materials Project", "before_relaxation": {"space_group": "Fd-3m", "origin_choice": 2, "cell": {"a": 7.762}, "sites": [["Ce", "8a", 0.125, 0.125, 0.125], ["Pt", "16d", 0.5, 0.5, 0.5]]}}, "notes_on_the_results": {"notes": ["Relaxed CePt₂: space group Fd-3m, 6 atoms in the primitive cell, 19.12 Å³ per atom, 15.35 g/cm³", "Neighbours: Ce has 12 Pt at 3.20 Å and 4 Ce at 3.34 Å. Pt has 6 Pt at 2.73 Å and 6 Ce at 3.20 Å [icosahedron].", "Formation energy: −0.999 eV per atom, from fcc Ce (space group Fm-3m) and fcc Pt (space group Fm-3m).", "Magnetism: antiferromagnetic, with no net moment. Spins are opposed in 1/4 of the Ce–Ce pairs at 3.34 Å. The spins form (111) layers 1.1 to 3.3 Å apart, two up and two down. The moments within atomic spheres, whose radii are about 0.4 of each atom's shortest bond and so grow with it, are Ce ±0.68 μB.", "This is the lowest state found from seven collinear starts. On the structure relaxed from parallel spins, rougher runs with fewer k-points give the states these energies in meV per Ce, by the share of Ce–Ce pairs that are opposed: this order (1/4 at 3.34 Å), −17.5; all at 3.34 Å (0.4 μB on Ce), −1.1; parallel, 0. With each relaxed and with the full k-points, this state lies 19.1 meV per Ce below the state without moments.", "This order shifts atoms by up to 0.01 Å, which is averaged out in the structure above.", "Band gap (vdW-DF3-opt2): none, so it is a metal. The density of states at the Fermi level, averaged over about 0.1 eV, is 2.45 per eV per atom."]}, "run_times": {"this_calculation": ["VASP, vdW-DF3-opt2 single point, 17 runs: from 2.4 min (6 atoms, 4×4×4 k-mesh, spin-polarised, light settings) to 52 min (12 atoms, 256 k-points, spin-polarised) on 16 vCPUs, summing to 4.9 h.", "The learned potential PET-OMat, finite-difference Hessian to precondition DFT's relaxation, 6 runs: from 6 s to 15 s (both of those: 6 atoms) on 4 vCPUs, summing to 57 s.", "VASP, vdW-DF3-opt2 relaxation, 6 runs (3 steps): from 3.4 min (6 atoms, 6×6×6 k-mesh) to 44 min (12 atoms, 108 k-points, spin-polarised) on 16 vCPUs, summing to 2.2 h.", "VASP, vdW-DF3-opt2 single point with band energies, 2 runs (12 atoms, 256 k-points, bands at 68 k-points, spin-polarised): 24 to 54 min each on 16 vCPUs (AMD EPYC).", "Together these used 134 vCPU-hours."]}}